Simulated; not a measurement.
{"property": "capture of carriers at a defect's level", "host": "wurtzite GaN", "formula": "GaN", "space_group": "P6_3mc", "defect": "Ca on a site of Ga next to a vacancy of Ga", "symbol": "Ca_Ga–v_Ga", "level": "(+1/0)", "series": ["Capture at the levels of Ca_Ga–v_Ga in wurtzite GaN", "Capture at the (+1/0) level of Ca_Ga in wurtzite GaN, alone and with a neighbouring defect", "Capture at the (+1/0) level of v_Ga in wurtzite GaN, alone and with a neighbouring defect"], "method": "Every value is calculated by DFT, and not measured, in our plane-wave PAW DFT code. Each is under its method's name: the screened hybrid HSE06; DD-r²SCAN, which is r²SCAN with a share of 1/ε∞ = 0.184 of unscreened exact exchange; the middle-range hybrid HISS; or plain r²SCAN, whose gap is too narrow. The cell has 156 sites, on r²SCAN's lattice, with one mean-value k-point and smooth cutoffs centred on 480 eV (HSE06 and HISS) and 510 eV (DD-r²SCAN and r²SCAN). Each charge's start came from a search of many sites, shapes and spins in r²SCAN and HSE06, on an earlier build. HSE06 relaxed those starts. To find two states that a downhill path joins, one charge's structure is then given the other charge and relaxed. Each method relaxed both states at those spins, and followed each along the line through the minima, with closed shells kept unpolarised. Lower electronic states were searched for at both minima's structures, and not at the other points. The points take a looser SCF tolerance than the default, which moved a test's energy by under 0.2 meV. Where the carrier leaves its orbital on the defect, the difference of the two curves is extended as a straight line. Levels have Kumagai and Oba's correction (Phys. Rev. B 89, 195205), and count from that method's own band edges. The ions beyond the cell are added, as a second vibration that a point charge displaces, to the relaxation energies, Huang–Rhys factors, light, barriers and cross-sections. Cross-sections follow Alkauskas, Yan and Van de Walle (Phys. Rev. B 90, 075202), on each method's anharmonic curves. All take HSE06's electron–phonon coupling with the bands within 26 meV of the edge, uncorrected for the cell's charge, and a point charge's Sommerfeld factor at HSE06's harmonic mean mass. That analysis is by our own code. There is no spin–orbit coupling, dispersion term, vibrational entropy or narrowing of the gap by vibrations.", "lab_check": {"result": "This kind missed most of the marks that were set before it was compared with measurements. Only its levels passed. The figures are HSE06's, mostly for Si, Ge and GaN, and no gate oxide or silicon nitride was checked.", "levels": "Passed in HSE06 and DD-r²SCAN, and missed in the other two. 55 of 57 were found, and missed by 0.13 eV on average (10% of the gap), and by up to 0.67. DD-r²SCAN's missed by 0.13, HISS's by 0.18 and r²SCAN's by 0.28. Differences within a host missed by 0.14 eV, which is 90% of their mean size, though those over 0.2 eV had the right sign in 93% of pairs. The only three in oxides (Ga₂O₃ and ZnO) were all about 0.4 eV too shallow (34 to 71% of their depth). HSE06's gaps of GaN and AlN are 8% too narrow, and the other hybrids' 5 to 16% too wide. Oxides' gaps may be further off.", "relaxation_energies": "Missed. 20 were too large by 0.17 eV on average (53% of the measured mean), as an offset and not a factor, and the other hybrids' were larger still. In GaN about 0.07 eV of that comes from how the measured ones are defined. Changes within a host were good to 28%, and those over 0.1 eV had the right sign in 96% of pairs. Ten phonon energies were 37% too low, largely as they leave out the ions beyond the cell.", "light": "Missed. All 16 energies were too low, by 0.45 eV on average (17%; DD-r²SCAN's missed by 12% and HISS's by 11%) and by up to 1.3 in ZnO, though changes over 0.2 eV within a host all had the right sign. Ten widths in GaN were within 11% on average, but their order was unreliable.", "cross_sections": "Missed badly. 30 of 44 got a value. The 16 that release under three times their relaxation energy were off by a median factor of 10, and by up to 10⁵. The other 14 were off by a median factor of about 6,000, and by up to 10¹⁰ or more, nearly all too low, as were all 7 at attractive centres.", "barriers": "Missed. The cross-sections' own had a value for only 11, which missed by 0.02 eV on average, or as much as their size. Of the 16 classical barriers on the curves, 8 were under 0.1 eV, and the rest were 0.12 to 2.3 eV. So a high barrier or a small cross-section here doesn't show that the real capture is slow."}, "known_error": "A random sample, of 69 levels of 25 defects, was repeated in HSE06 in a cell about twice as large, at one k-point. In gaps over 2 eV the levels moved by 0.3% of the gap on average, the relaxation energies by 1.5% of their mean and the barriers by 5% of theirs. In narrower gaps those were 1.3%, 7% and 27%, the last mostly in a few cases. Cross-sections typically moved under twofold, but at worst by over 10⁵ (in Ge). By the later, fuller set of those repeats, about one in nine distances between the minima, and one in seven Huang–Rhys factors, moved by 10% or more. Searching 26 crossings in all coordinates changed their barriers by about 20% of their mean, and lowered 5 by over 0.1 eV. In a small cell, VASP's HSE06 repeated 172 sums of the two relaxation energies to 0.3% of their mean in the wider gaps, and to 0.5% in the narrower. In one more it ended in another electronic state, and was 55% higher. A barrier that rests on an extended curve is rough. Searching 61 defects again, with three times the random moves, found a lower state at 7 of their 183 stable charges (4%).", "definitions": "Q is the mass-weighted distance along the straight line from the higher charge's minimum (x = 0) to the lower's (x = 1). A charge's relaxation energy is its energy at the other's structure above its own minimum. Its phonon energy is from the cell's curvature along Q about that minimum, and its Huang–Rhys factor counts the phonons in its relaxation. A barrier on the curves is the least classical energy at which the two states meet, with the carrier at its band's edge. Tunnelling or a crossing off the line can make a real activation energy far lower, and a repulsive centre's field adds to it. Marcus's is (released − λ)²/4λ, for the mean relaxation energy λ, where the two are within twofold. A capture is inverted if it releases more than the final charge's relaxation energy. Light's energies are vertical ones, between the level and that band's edge. They're given where they lie in the gap and both charges keep the carrier on the defect, and don't show that it glows. A width is at half height, for a Gaussian. It takes one vibration along the line for all those in the cell, and so is narrower than they would give wherever soft and stiff ones both take part. A cross-section is for direct capture by many phonons alone, into one final structure, and is the coefficient over √(3kT/m), with the density-of-states mass. It leaves out capture through excited or hydrogen-like states, other vibrations, Auger capture and light, so a real one can be far larger. The carrier is taken to be in its band, though many oxides trap holes by themselves. A host's atom between the sites, with an empty site beside it, has sometimes just swung aside by about 1 Å, with its bonds whole. A small v is a vacancy.", "notes_with_values_in_HSE06_unless_they_name_another_method": ["Some of these results are doubtful; see the notes after them."], "band_gap_eV": {"HSE06": 3.21, "DD-r²SCAN": 3.69, "HISS": 4.06, "r²SCAN": 2.36}, "level_above_valence_band_eV": {"HSE06": 0.93, "DD-r²SCAN": 1.22, "HISS": 1.38, "r²SCAN": 0.46}, "distance_between_the_minima_u½Å": {"HSE06": 2.1, "DD-r²SCAN": 2.11, "HISS": 2.1, "r²SCAN": 1.81}, "longest_move_of_an_atom_Å": {"HSE06": 0.16, "DD-r²SCAN": 0.16, "HISS": 0.15, "r²SCAN": 0.13}, "part_of_each_relaxation_energy_from_ions_beyond_the_cell_eV": 0.14, "states": [{"charge": 1, "net_spin_μB": 1, "structure_in_HSE06": "One N lies between the sites, with 1 N at 1.23 Å, 2 Ga at 2.16 to 2.17 Å and 1 Ca at 2.56 Å. One N lies between the sites, with 1 N at 1.23 Å and 2 Ga at 2.10 to 2.11 Å. One Ca lies 0.45 Å from a 4-fold site of Ga, with 4 N at 2.24 to 2.56 Å. A 4-fold site of N is empty, 1.07 Å from the N, 2.25 Å from the N and 1.51 Å from the Ca. A 4-fold site of Ga is empty, 1.69 Å from the N, 1.70 Å from the N and 2.76 Å from the Ca. A 4-fold site of N is empty, 2.26 Å from the N, 1.10 Å from the N and 4.46 Å from the Ca.", "relaxation_energy_eV": {"HSE06": 0.55, "DD-r²SCAN": 0.62, "HISS": 0.75, "r²SCAN": 0.38}, "phonon_energy_meV": {"HSE06": 31, "DD-r²SCAN": 32, "HISS": 34, "r²SCAN": 26}, "Huang_Rhys_factor": {"HSE06": 15.0, "DD-r²SCAN": 17.0, "HISS": 19.0, "r²SCAN": 10.0}}, {"charge": 0, "net_spin_μB": 0, "structure_in_HSE06": "One N lies between the sites, with 1 N at 1.23 Å, 2 Ga at 2.16 Å and 1 Ca at 2.54 Å. One N lies between the sites, with 1 N at 1.23 Å and 2 Ga at 2.09 to 2.10 Å. One Ca lies 0.53 Å from a 4-fold site of Ga, with 4 N at 2.23 to 2.54 Å. A 4-fold site of N is empty, 1.08 Å from the N, 2.25 Å from the N and 1.49 Å from the Ca. A 4-fold site of Ga is empty, 1.72 Å from the N, 1.72 Å from the N and 2.67 Å from the Ca. A 4-fold site of N is empty, 2.27 Å from the N, 1.10 Å from the N and 4.38 Å from the Ca.", "relaxation_energy_eV": {"HSE06": 0.7, "DD-r²SCAN": 0.72, "HISS": 0.78, "r²SCAN": 0.52}, "phonon_energy_meV": {"HSE06": 33, "DD-r²SCAN": 33, "HISS": 35, "r²SCAN": 31}, "Huang_Rhys_factor": {"HSE06": 18.0, "DD-r²SCAN": 19.0, "HISS": 20.0, "r²SCAN": 14.0}}], "electron_capture": {"reaction": "Ca_Ga–v_Ga(+1) + e⁻ → Ca_Ga–v_Ga(0)", "centre": "attractive", "energy_released_eV": {"HSE06": 2.29, "DD-r²SCAN": 2.47, "HISS": 2.68, "r²SCAN": 1.91}, "Marcus's_barrier_eV": {"HSE06": 1.1, "DD-r²SCAN": 1.2, "HISS": 1.19, "r²SCAN": 1.19}, "emitted_light_eV": {"HSE06": 1.59, "DD-r²SCAN": 1.75, "HISS": 1.9, "r²SCAN": 1.39}, "its_width_at_0_K_eV": {"HSE06": 0.42, "DD-r²SCAN": 0.42, "HISS": 0.44, "r²SCAN": 0.38}, "absorbed_light_that_frees_the_carrier_eV": {"HSE06": 2.84, "DD-r²SCAN": 3.09, "HISS": 3.43, "r²SCAN": 2.29}, "doubts_on_the_cross_section": "In HSE06 the capture releases over three times its relaxation energy, where one vibration gives far too little, and other routes usually take over. An attractive centre often captures much faster through its hydrogen-like states.", "direct_multiphonon_cross_section_at_300_K_cm²": {"HSE06": "under 1e-24", "DD-r²SCAN": "under 1e-24", "HISS": "under 1e-24", "r²SCAN": 1.2e-24}, "in_HSE06": {"coupling_eV_per_u½Å": 0.0006, "coupling_taken_at": "Ca_Ga–v_Ga(0)", "Sommerfeld_factor_at_300_K": 7.4}}, "hole_capture": {"reaction": "Ca_Ga–v_Ga(0) + h⁺ → Ca_Ga–v_Ga(+1)", "centre": "neutral", "energy_released_eV": {"HSE06": 0.93, "DD-r²SCAN": 1.22, "HISS": 1.38, "r²SCAN": 0.46}, "barrier_rests_on_an_extended_curve_in": "DD-r²SCAN, HISS and r²SCAN", "barrier_on_the_curves_eV": {"DD-r²SCAN": "0.1 to 0.3, by where the extension begins", "r²SCAN": 0.01}, "Marcus's_barrier_eV": {"HSE06": 0.04, "DD-r²SCAN": 0.11, "HISS": 0.12, "r²SCAN": 0.0}, "emitted_light_eV": {"HSE06": 0.37, "DD-r²SCAN": 0.6, "HISS": 0.63, "r²SCAN": 0.08}, "its_width_at_0_K_eV": {"HISS": 0.42}, "absorbed_light_that_frees_the_carrier_eV": {"HSE06": 1.62, "DD-r²SCAN": 1.94, "HISS": 2.16, "r²SCAN": 0.97}, "doubts_on_the_cross_section": "With the coupling at Ca_Ga–v_Ga(0) instead, HSE06 gives 8e-18 cm².", "direct_multiphonon_cross_section_at_300_K_cm²": {"HSE06": 2.6e-15, "HISS": 9.2e-16, "r²SCAN": 2.7e-14}, "its_range_among_the_hybrids_in_decades": 0.5, "in_HSE06": {"coupling_eV_per_u½Å": 0.044, "coupling_taken_at": "Ca_Ga–v_Ga(+1)", "Sommerfeld_factor_at_300_K": 1.0, "coefficient_at_300_K_cm³_per_s": 2.6e-08, "cross_section_cm²": {"150 K": 3e-15, "450 K": 2.8e-15}, "its_activation_energy_near_300_K_eV": 0.0}}, "agreement_between_methods": {"the_level_lies": {"in the gap's lower half": "HSE06, DD-r²SCAN, HISS and r²SCAN"}, "the_lower_barrier_on_the_curves_is": {"the hole's": "HSE06, HISS and r²SCAN"}, "the_electron's_capture_is": {"inverted": "HSE06, DD-r²SCAN, HISS and r²SCAN"}, "the_hole's_capture_is": {"inverted": "HSE06, DD-r²SCAN, HISS and r²SCAN"}, "range_of_λ_among_the_hybrids_as_percent_of_its_mean": 21}, "atoms_in_HSE06": {"orbital_that_takes_the_carrier": "By Löwdin's projections at x = 0.5 and one k-point, which can make like atoms differ, it has 67% on N4 (mostly p) and 8% on N3 (mostly p), and 8% on the half of the atoms that is furthest from the defect.", "bonds_and_near_distances_that_change_most_Å_from_+1_to_0": ["N1–N4 3.426 → 3.292", "N4–N2 3.443 → 3.315", "Ga8–N4 1.948 → 1.869", "Ga6–N4 1.954 → 1.885", "N7–Ca1 2.298 → 2.363", "N4–N3 3.438 → 3.375", "N4–Ga7 1.926 → 1.869", "Ga8–N8 1.928 → 1.976", "Ga6–N9 1.940 → 1.979"], "shortest_distances_between_a_vacancy's_neighbours_Å": ["N–N 1.23 → 1.23 (3.18 in the perfect crystal)", "N–N 3.23 → 3.28 (3.18 in the perfect crystal)", "N–N 3.26 → 3.30 (3.18 in the perfect crystal)", "N–N 3.43 → 3.29 (3.18 in the perfect crystal)", "N–N 3.44 → 3.32 (3.18 in the perfect crystal)", "N–N 3.44 → 3.37 (3.18 in the perfect crystal)"], "columns": "atom | place at x = 0, in Å from the defect's middle | move to x = 1, in Å | moments at x = 0 and 1, in μB | Bader charges likewise", "nearest_atoms": ["Ca1 | -0.60 -2.30 0.44 | 0.11 0.05 0.01 | 0.00 0.00 | 1.50 1.51", "N1 | -0.53 0.12 -0.39 | -0.02 0.01 -0.01 | 0.00 0.00 | -0.64 -0.63", "N2 | 0.07 1.19 -0.40 | -0.01 0.01 -0.01 | 0.00 0.00 | -0.57 -0.56", "N3 | 0.87 0.00 2.52 | -0.03 0.01 0.05 | 0.04 0.00 | -1.65 -1.67", "Ga1 | 0.87 1.78 -2.24 | 0.01 -0.02 0.00 | 0.00 0.00 | 1.66 1.66", "Ga2 | -0.89 2.79 0.59 | 0.00 0.00 0.00 | 0.00 0.00 | 1.65 1.65", "Ga3 | -0.65 -0.83 -2.33 | 0.01 0.01 0.00 | 0.00 0.00 | 1.62 1.62", "Ga4 | -2.46 0.23 0.61 | 0.00 0.00 0.00 | 0.00 0.00 | 1.61 1.61", "N4 | 2.69 -1.03 -0.20 | -0.15 0.05 0.04 | 0.74 0.00 | -1.23 -1.68", "N5 | 1.03 -3.71 -0.15 | 0.03 -0.02 -0.01 | 0.00 0.00 | -1.73 -1.73", "N6 | -0.70 -2.71 2.65 | 0.00 0.01 0.00 | 0.00 0.00 | -1.73 -1.73", "N7 | -2.37 -3.65 -0.13 | 0.04 0.03 0.01 | 0.00 0.00 | -1.73 -1.73", "Ga5 | 2.79 2.95 0.68 | 0.00 -0.02 -0.01 | 0.00 0.00 | 1.60 1.60", "N8 | 0.97 -0.01 -2.85 | 0.01 -0.01 -0.01 | 0.01 0.00 | -1.68 -1.68", "Ga6 | 2.53 -2.83 0.56 | 0.02 0.08 -0.05 | 0.02 0.00 | 1.68 1.67", "Ga7 | 4.09 0.03 0.58 | -0.10 -0.07 -0.05 | 0.03 0.00 | 1.70 1.69", "Ga8 | 2.52 -0.92 -2.14 | 0.01 -0.02 0.11 | 0.03 0.00 | 1.70 1.69", "N9 | 2.49 -2.75 2.50 | 0.00 0.00 -0.01 | 0.00 0.00 | -1.69 -1.69"]}, "curves_in_HSE06": {"columns": "x | Q in u½Å | the cell's energy in eV above its own minimum, of Ca_Ga–v_Ga(+1) | of Ca_Ga–v_Ga(0). Brackets mark a point that the curve leaves out, as one charge's electrons are changing their state there or before it, and a dash one that wasn't obtained.", "points": ["-2.26 | -4.75 | 2.590 | (5.155)", "-1.65 | -3.46 | 1.395 | 3.573", "-1.08 | -2.27 | 0.600 | 2.293", "-0.54 | -1.13 | 0.147 | 1.280", "0.00 | 0.00 | 0.000 | 0.553", "0.25 | 0.53 | 0.031 | 0.313", "0.50 | 1.05 | 0.120 | 0.140", "0.75 | 1.58 | 0.256 | 0.035", "1.00 | 2.10 | 0.409 | 0.000", "1.50 | 3.15 | 0.722 | 0.142", "2.03 | 4.26 | (1.247) | 0.601", "2.56 | 5.39 | – | 1.400", "3.13 | 6.58 | – | 2.599"]}, "host_crystal": {"primitive_cell_Å": ["3.1839 0.0000 0.0000", "-1.5920 2.7574 0.0000", "0.0000 0.0000 5.1846"], "supercell_matrix": [[3, -1, 1], [-2, -3, 2], [1, -2, -2]], "nearest_image_Å": 12.6, "means_over_directions_in_r²SCAN": {"optical_permittivity": 5.43, "static_permittivity": 9.95, "mean_longitudinal_optical_phonon_meV": 91}, "masses_of_one_band_and_valley_in_HSE06": {"electron": {"density_of_states": 0.2, "harmonic_mean": 0.2}, "hole": {"density_of_states": 1.4, "harmonic_mean": 0.51}}}, "notes_on_the_results": {"notes_with_values_in_HSE06_unless_they_name_another_method": ["The search for starts, in HSE06 or r²SCAN, met a state well under its own lowest Ca_Ga–v_Ga(+1), at this charge or another, in which the host had rearranged further or another defect had formed. That state wasn't taken as a start.", "In HSE06 the carrier moves to other atoms on the way to the valence band, and the curves follow it. Its first orbital might give a lower barrier.", "In DD-r²SCAN the range of the hole's barrier includes an extension from a point at which two orbitals seem to mix, which tends to be too high.", "In DD-r²SCAN the carrier changes its orbital on the defect between the minima. The curves keep to one orbital, so barriers beyond that change are less sure."]}, "run_times": ["HSE06 relaxation and search for lower electronic states in our DFT code, 3 runs (155 atoms): 22 to 24 s each on one H100.", "HSE06 in our DFT code: both charges' relaxations, the points of both curves, and the searches for lower electronic states (155 atoms): 160 s on one H100.", "HSE06 relaxation of the perfect supercell, and band edges in the primitive cell, in our DFT code (156 atoms): 19 s on one H200.", "HSE06 electron–phonon couplings with the band edges in our DFT code (155 atoms): 184 s on one H100.", "DD-r²SCAN in our DFT code: both charges' relaxations, the points of both curves, and the searches for lower electronic states (155 atoms): 233 s on one H100.", "DD-r²SCAN relaxation of the perfect supercell, and band edges in the primitive cell, in our DFT code (156 atoms): 17 s on one H200.", "HISS in our DFT code: both charges' relaxations, the points of both curves, and the searches for lower electronic states (155 atoms): 300 s on one H100.", "HISS relaxation of the perfect supercell, and band edges in the primitive cell, in our DFT code (156 atoms): 28 s on one H200.", "r²SCAN in our DFT code: both charges' relaxations, the points of both curves, and the searches for lower electronic states (155 atoms): 879 s on 32 vCPUs (Intel Xeon).", "r²SCAN relaxation of the perfect supercell, and band edges in the primitive cell, in our DFT code (156 atoms): 12 s on one H200."]}